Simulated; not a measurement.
{"formula": "LaRh2Sn2", "space_group": "I4/mmm", "property": "Mössbauer parameters", "of": {"nucleus": "119Sn"}, "method": {"name": "r²SCAN", "program": "dft", "known_error": "In our tests its isomer shifts missed 27 measured ones by 0.12 mm/s on average, and its splittings were typically a quarter off, and too large for tin(II)."}, "notes": ["The parameters are for atoms at rest. Velocities are for the γ ray of 23.87 keV. The splitting has the sign of eQVzz, for the excited level's tabulated quadrupole moment Q of −132 mb (Stone, IAEA, INDC(NDS)-0833, 2021).", "The isomer shift is against CaSnO₃ or SnO₂, from the density at the nucleus by a straight line that is fitted to the measured shifts of 27 sites. How well it ranks similar crystals hasn't been tested.", "Spin–orbit coupling is left out, which can move the gradients at and beside Sn. In our tests it moved some heavy elements' by next to nothing, and Bi's in Bi₂Se₃ by over half."], "structure": {"cell": {"a": 4.435, "c": 11.266}, "sites": [["La", "2a", 0, 0, 0], ["Rh", "4d", 0, 0.5, 0.25], ["Sn", "4e", 0, 0, 0.3706]], "relaxed_in": "r²SCAN", "starting_structure": "a calculated one from the Alexandria database"}, "values": {"sites": {"Sn": {"isomer_shift_mm_per_s": 1.7, "quadrupole_splitting_mm_per_s": -0.71, "Vzz_1e21_V_per_m2": 8.53, "asymmetry": 0, "Vzz_axis": "along c"}}}, "ground_state": {"method": "r²SCAN", "program": "dft", "energy_above_hull_meV_per_atom": 60, "magnetic_order": "none"}, "notes_on_the_results": {"notes": ["By Löwdin's projections, Sn's valence shell holds 1.34 s and 2.82 p electrons, of which the p orbital along the axis of Vzz holds 0.87 electrons, and the two across it 0.98 each on average. These counts move charge from anions to cations, so they compare only between sites with like neighbours, and to about 0.03 electron. In our tests an imbalance of under 0.2 electron followed the gradient poorly. In a few test crystals an s electron was worth about +3.6 mm/s of shift, and a p electron −0.4.", "The remaining notes are on the crystal's structure and ground state.", "The crystal lies 60 meV per atom above another structure of this formula, one from OQMD in space group P4/nmm."]}, "run_times": {"this_property": ["r²SCAN single point with electric field gradients (5 atoms, 4,000 k-points): 16 s on 16 vCPUs (Intel Xeon).", "r²SCAN single point with electric field gradients (5 atoms, 1,600 k-points): 26 s on 4 vCPUs (Intel Xeon).", "r²SCAN single point (5 atoms, 864 k-points): 15 s on 4 vCPUs (Intel Xeon).", "Together these used 7.0 vCPU-minutes."]}}